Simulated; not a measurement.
{"formula": "Y2In3NpTe6", "space_group": "C2/m", "property": "orbital make-up of the electronic states", "method": {"name": "r²SCAN+rVV10, with Löwdin's projections of the states", "program": "our DFT code", "known_error": "In our tests on 61 crystals, our DFT code and VASP agreed within 0.05 eV on a centre and 1 point on a share nine times in ten, but another choice of orbitals often changes a share by 10 to 60% of itself, and typically moves a centre by 0.1 eV, or by 0.3 for an early metal's d and 0.7 for a metal's p."}, "notes": ["Our DFT code projects the states on free atoms' orbitals, made orthogonal by Löwdin's method, and our own script averages over energy, so counts and shares are approximate.", "A shell's centre is the mean energy of the middle 80% of its filled states, over all its element's atoms, and its marks are the means around their 10% and 90% points. Its count includes its share of the bonds, so a formally empty shell has one too.", "In reality the 5f states of Np are much changed by spin–orbit coupling and by correlation, which are left out, so their figures are only a rough guide.", "The shares of the highest filled and the lowest empty state are means over any states that are degenerate with them. Those within 0.3 eV can differ, since a flatter band nearby can outweigh that state.", "The rest of the states lies in shells that aren't named, such as most elements' outer s, or in no orbital, as between the atoms. Most metals' empty p shells aren't projected on, so their neighbours' counts and shares take in part of that weight.", "The d shells of Y and Np are wide enough to take in part of the neighbours' states, so their weight in the filled states can be too high.", "These states are calculated without spin–orbit coupling, which would split In 5p and Te 5p, and could mix or swap the make-up of the band edges.", "The remaining notes are on the crystal's structure and ground state.", "A partly filled 5f shell has several states in r²SCAN, and a calculation can end in one that is up to 0.1 eV per atom above the lowest, with another gap and another ranking of the magnetic orders.", "The ground state's moments on neptunium are the spins alone, without the orbital moments that spin–orbit coupling brings. The real moments on neptunium, and their order, may be quite different, or they may vanish.", "The ground state's band edges weren't searched for again with spin–orbit coupling, so its gap with that may be too wide. The ground state's two gaps alone don't show whether spin–orbit coupling has inverted the bands.", "r²SCAN+rVV10 can choose the wrong magnetic order, or give one to a crystal that really has none."], "caution": "The crystal's structure or ground state is in some doubt; see the notes after the results.", "values": {"filled_shells": {"Y 4d": {"electrons_per_atom": 1.9, "centre_eV": null, "lower_mark_eV": null, "upper_mark_eV": -1.6}, "In 5s": {"electrons_per_atom": 1.9, "centre_eV": -4.19, "lower_mark_eV": -6.2, "upper_mark_eV": -1.4}, "In 5p": {"electrons_per_atom": 1.1, "centre_eV": null, "lower_mark_eV": null, "upper_mark_eV": -2.7}, "Np 6d": {"electrons_per_atom": 2.0, "centre_eV": null, "lower_mark_eV": null, "upper_mark_eV": -1.8}, "Np 5f": {"electrons_per_atom": 4.2, "centre_eV": -1.48, "lower_mark_eV": -2.4, "upper_mark_eV": -1.2}, "Te 5s": {"electrons_per_atom": 1.7, "centre_eV": -11.76, "lower_mark_eV": -12.2, "upper_mark_eV": -10.4}, "Te 5p": {"electrons_per_atom": 4.5, "centre_eV": -3.33, "lower_mark_eV": -5.2, "upper_mark_eV": -2.0}}, "shares_within_0.3_eV_of_the_valence_band_top_percent": {"Te 5p": 47, "In 5s": 28, "Np 5f": 16, "Y 4d": 3, "Te 5s": 2, "In 5p": 2, "Np 6d": 1, "the rest": 1}, "shares_within_0.3_eV_of_the_conduction_band_bottom_percent": {"Y 4d": 37, "Np 5f": 31, "Np 6d": 16, "Te 5p": 6, "In 5p": 2, "In 5s": 1, "Te 5s": 1, "the rest": 7}, "shares_of_the_highest_filled_state_percent": {"Te 5p": 45, "In 5s": 27, "Np 5f": 24, "Te 5s": 2, "the rest": 1}, "shares_of_the_lowest_empty_state_percent": {"Y 4d": 53, "Np 6d": 25, "Te 5p": 9, "Te 5s": 1, "In 5s": 1, "the rest": 11}}, "structure": {"cell": {"a": 7.643, "b": 13.226, "c": 8.419, "beta": 107.58}, "sites": [["Y", "4g", 0, 0.1668, 0], ["In", "2c", 0, 0, 0.5], ["In", "4h", 0, 0.3348, 0.5], ["Np", "2b", 0, 0.5, 0], ["Te", "4i", 0.2343, 0, 0.2217], ["Te", "8j", 0.2444, 0.3305, 0.2238]], "relaxed_in": "r²SCAN+rVV10", "starting_structure": "a calculated one from the Alexandria database"}, "ground_state": {"method": "r²SCAN+rVV10", "program": "our DFT code", "energy_above_hull_meV_per_atom": 26, "magnetic_order": "antiferromagnetic"}, "notes_on_the_results": {"notes": ["Part of Y 4d lies far down, among the s bands, which pull its lower mark down to −9.8 eV, and can pull its centre too, which comes out at −3.60 eV, so neither is given as a value.", "Part of In 5p lies far down, among the s bands, which pull its lower mark down to −11.8 eV, and can pull its centre too, which comes out at −5.12 eV, so neither is given as a value.", "Part of Np 6d lies far down, among the s bands, which pull its lower mark down to −11.4 eV, and can pull its centre too, which comes out at −4.19 eV, so neither is given as a value.", "Energies are from the valence-band top, and states are counted down to −12 eV, or −17 for Y 4d, In 5s, In 5p, Np 6d, Te 5s and Te 5p. A shell may have gaps between its marks, so its centre is a mean and needn't be a level. Weight in a distant band can pull a mark far out, and the centre too.", "The remaining notes are on the crystal's structure and ground state.", "In r²SCAN+rVV10, a gap as narrow as this crystal's is often half the real one, or less."]}, "run_times": {"this_property": ["Our DFT code, r²SCAN+rVV10 single point with density of states, with its SCF unconverged (24 atoms, 48 k-points, 280-point k-mesh for the density of states, spin-polarised): 23 min on 16 vCPUs (Intel Xeon).", "Our DFT code, r²SCAN+rVV10 single point with density of states (24 atoms, 48 k-points, 280-point k-mesh for the density of states, spin-polarised): 36 min on 32 vCPUs (Intel Xeon).", "Together these used 26 vCPU-hours."]}}